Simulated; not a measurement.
{"formula": "Sr2Ru2Rh3B4", "space_group": "Fmmm", "property": "Bader charges", "method": {"name": "r²SCAN, with Bader's analysis of the density", "program": "our DFT code", "known_error": "In our tests on over 100 crystals, our DFT code's and VASP's mean charges of an element differed by 0.01 e in the median, and by about 0.3 e at most, in perchlorates, where our DFT code's match a calculation with all the electrons."}, "notes": ["Sites are numbered by element in the order of the structure's list, and are given only where an element's atoms differ by 0.05 e or more.", "A Bader charge is not an oxidation state: in a salt it's usually smaller, and in an alloy it also counts how the atoms share the space.", "Our own script averages the atoms' charges, and gives any maximum of the density on a bond between two like atoms of a non-metal or metalloid to those atoms.", "Electrons between the atoms, as in an electride, count as an atom's unless the density has a maximum there."], "structure": {"cell": {"a": 5.6, "b": 9.998, "c": 11.316}, "sites": [["Sr", "8i", 0, 0, 0.3571], ["Ru", "8f", 0.25, 0.25, 0.25], ["Rh", "4a", 0, 0, 0], ["Rh", "8e", 0.25, 0.25, 0], ["B", "16m", 0, 0.1712, 0.1308]], "relaxed_in": "r²SCAN", "starting_structure": "a calculated one, made by putting other elements into a structure from the Materials Project or the Crystallography Open Database and relaxing it with the learned potential PET-OMat"}, "values": {"mean_charges_e": {"Sr": 1.37, "Ru": -0.37, "Rh": -0.4, "B": -0.2}, "charges_of_unlike_sites_e": {"Rh1": -0.49, "Rh2": -0.36}, "mean_basin_volumes_Å3": {"Sr": 16.7, "Ru": 17.1, "Rh": 17.7, "B": 9.4}}, "ground_state": {"method": "r²SCAN", "program": "our DFT code", "energy_above_hull_meV_per_atom": 16, "magnetic_order": "none"}, "run_times": {"this_property": ["Our DFT code, r²SCAN single point with Bader charges (11 atoms, 640 k-points): 14 s on 16 vCPUs (AMD EPYC)."]}}